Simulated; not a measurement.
{"formula": "BaSrAs2", "space_group": "P-62m", "property": "Seebeck coefficient against doping and temperature", "of": {"carriers": "electrons"}, "method": {"name": "Boltzmann equation at a constant relaxation time, on HSE06's bands with spin–orbit coupling, as our own script fitted them to its levels and r²SCAN's", "program": "The DFT code and BoltzTraP2 26.3.1", "known_error": "In our tests on 16 doped crystals with gaps under 1 eV in r²SCAN, it missed 66 measured coefficients by 20 μV/K in the median, and nine in ten by under 70."}, "notes": ["BoltzTraP2 interpolated the bands from 155 k-points that symmetry leaves distinct, and misses further points near the edges by about 1 meV.", "Each mass is that of one parabolic band with as many electrons and the same conductivity or Seebeck coefficient. Those are of the electrons alone, and count the undoped crystal's own among them.", "While one sign of carrier conducts, the coefficient depends on how the relaxation time changes with energy, and not on its length. The second set of values has scattering in proportion to the density of states, which in doped crystals missed measurements by more, nearly always falling short, and sometimes had the wrong sign.", "Doping only moves the Fermi level in the static crystal's bands, which is crude at 10²¹ per cm³. Phonon drag and polarons are left out, and whether the crystal can be so doped or so heated isn't calculated."], "caution": "Some of these results are doubtful; see the notes after them.", "structure": {"cell": {"a": 8.446, "c": 6.439}, "sites": [["Ba", "3f", 0.3595, 0, 0], ["Sr", "3g", 0.6901, 0, 0.5], ["As", "2e", 0, 0, 0.1976], ["As", "4h", "1/3", "2/3", 0.3052]], "relaxed_in": "r²SCAN+rVV10", "starting_structure": "a calculated one from the Open Quantum Materials Database"}, "values": {"net_doping_per_cm3": [1e+18, 1e+19, 1e+20, 1e+21], "seebeck_coefficient_microvolt_per_K": {"300 K": [-417, -232, -116, -41], "600 K": [-570, -376, -211, -74], "900 K": [-553, -452, -266, -98]}, "seebeck_coefficient_with_scattering_by_density_of_states_microvolt_per_K": {"300 K": [-340, -156, -24, -44], "600 K": [-449, -256, -95, -63], "900 K": [-444, -335, -162, -73]}, "seebeck_coefficient_by_axis_microvolt_per_K": {"a": {"300 K": [-402, -214, -80, -4], "600 K": [-511, -316, -143, -16], "900 K": [-239, -372, -192, -55]}, "c": {"300 K": [-420, -235, -122, -43], "600 K": [-579, -386, -219, -76], "900 K": [-597, -460, -273, -100]}}, "conductivity_over_relaxation_time_1e18_per_ohm_m_s": {"300 K": [0.095, 0.94, 8.6, 68], "600 K": [0.085, 0.84, 8.0, 66], "900 K": [0.098, 0.76, 7.4, 63]}, "conductivity_over_relaxation_time_by_axis_1e18_per_ohm_m_s": {"a": {"300 K": [0.025, 0.24, 1.8, 4.4], "600 K": [0.017, 0.17, 1.3, 4.0], "900 K": [0.018, 0.11, 0.93, 3.8]}, "c": {"300 K": [0.23, 2.3, 22, 200], "600 K": [0.22, 2.2, 21, 190], "900 K": [0.26, 2.1, 20, 180]}}, "undoped_seebeck_coefficient_microvolt_per_K": {"600 K": -392, "900 K": -351}, "undoped_seebeck_coefficient_with_scattering_by_density_of_states_microvolt_per_K": {"600 K": -379, "900 K": -274}, "undoped_seebeck_coefficient_by_axis_microvolt_per_K": {"a": {"600 K": 218, "900 K": 215}, "c": {"600 K": -590, "900 K": -496}}, "undoped_conductivity_over_relaxation_time_1e18_per_ohm_m_s": {"600 K": 0.0017, "900 K": 0.052}, "undoped_conductivity_over_relaxation_time_by_axis_1e18_per_ohm_m_s": {"a": {"600 K": 0.00064, "900 K": 0.016}, "c": {"600 K": 0.0039, "900 K": 0.12}}, "undoped_carriers_of_each_sign_per_cm3": {"600 K": 1.4e+16, "900 K": 5.1e+17}, "fermi_level_above_the_conduction_band_bottom_eV": {"300 K": [-0.06, 0.01, 0.12, 0.31], "600 K": [-0.18, -0.06, 0.08, 0.31], "900 K": [-0.34, -0.17, 0.02, 0.3]}, "conductivity_mass_in_electron_masses": {"300 K": [0.3, 0.3, 0.33, 0.41], "600 K": [0.33, 0.34, 0.35, 0.43], "900 K": [0.37, 0.37, 0.38, 0.45]}, "seebeck_mass_in_electron_masses": {"300 K": [0.55, 0.58, 0.94, 1.4], "600 K": [0.91, 0.93, 1.1, 1.3], "900 K": [1.1, 1.1, 1.2, 1.2]}, "highest_power_factor_over_relaxation_time_1e10_W_per_m_K2_s": {"300 K": 21, "600 K": 50, "900 K": 75}, "doping_at_that_power_factor_per_cm3": {"300 K": 5e+20, "600 K": 4e+20, "900 K": 5e+20}, "seebeck_coefficient_at_that_power_factor_microvolt_per_K": {"300 K": -77, "600 K": -127, "900 K": -154}, "with_a_coefficient_of_at_least_100_microvolt_per_K": {"highest_power_factor_over_relaxation_time_1e10_W_per_m_K2_s": {"300 K": 16}, "doping_at_that_power_factor_per_cm3": {"300 K": 2e+20}, "seebeck_coefficient_at_that_power_factor_microvolt_per_K": {"300 K": -100}}, "gap_of_these_bands_eV": 0.82}, "ground_state": {"method": "r²SCAN+rVV10", "program": "dft", "energy_above_hull_meV_per_atom": 3, "magnetic_order": "none"}, "notes_on_the_results": {"notes": ["The bands are r²SCAN's, corrected by a fit to HSE06's own levels at 34 k-points. Near the edges the fit misses a point that is left out of it by about 3 meV, on average.", "The bands have a gap of 0.82 eV, against a gap of 0.51 eV in r²SCAN with spin–orbit coupling. HSE06 was made self-consistent on a thin k-mesh, which can widen a narrow gap by about 0.05 eV.", "Within 0.3 eV of their bottom, the conduction bands have minima at A (one valley) and at A (one valley, 0.11 eV higher). Valleys with a barrier of under 15 meV between them count as one.", "The undoped crystal's own electrons and holes change the coefficient by 10 μV/K or more up to 10¹⁸ per cm³ at 900 K, and the second set's often at heavier doping and lower temperature too. Those values hang on the gap, and on giving electrons and holes the same relaxation time.", "The undoped values hang on the gap, and the coefficient above all on the assumption that electrons and holes have the same relaxation time. At 600 K they hold only for a perfect crystal, since a real one's defects can outnumber so few carriers. At 300 K the gap is too wide for the sums to give them.", "The values without an axis are for grains of all orientations side by side. It can conduct under 5% as well in the plane of a and b as it does at best, so the coefficient there is of little use, and a few carriers of the other sign can set it.", "The highest power factor is sought among the dopings of 10¹⁷ to 10²¹ per cm³ that give the coefficient the carriers' own sign, and leave the Fermi level within 0.5 eV of the gap. At 300 K its coefficient is under 100 μV/K in size, so the carriers' own conduction of heat would leave a poor thermoelectric.", "The remaining notes are on the crystal's structure and ground state.", "At its size, the gap in r²SCAN+rVV10 is typically 20 to 40% too narrow, by our tests, and can be under half the real one."]}, "run_times": {"this_property": ["r²SCAN single point, 2 runs (12 atoms): 16 s (36 k-points) and 22 s (150 k-points) on 4 vCPUs (AMD EPYC).", "r²SCAN single point with band energies (12 atoms, 80 k-points, bands at 64 k-points): 20 s on 16 vCPUs (AMD EPYC).", "r²SCAN single point with band energies, 2 runs (12 atoms, 80 k-points): 17 s (bands at 6 k-points) and 45 s (bands at 13 k-points) on 4 vCPUs (AMD EPYC).", "r²SCAN+SOC single point with band energies, 6 runs (12 atoms, 80 k-points): from 14 s (bands at 4 k-points) to 65 s (bands at 87 k-points) on 16 vCPUs (AMD EPYC), summing to 3.4 min.", "Gaussian-process model of a hybrid's correction to the bands, 3 runs: 1 to 2 s each on 4 vCPUs (AMD EPYC), summing to 5 s.", "HSE06+SOC single point with band energies, 3 runs (12 atoms, 12 k-points, light settings): from 2.2 min (bands at 9 k-points) to 2.5 min (bands at 12 k-points) on 32 vCPUs (AMD EPYC), summing to 7.1 min.", "BoltzTraP2, band interpolation and Boltzmann transport (12 atoms, 18 bands, 155 irreducible k-points): 12 s on 4 vCPUs (AMD EPYC).", "BoltzTraP2, band interpolation and search for valleys (12 atoms, 18 bands, 155 irreducible k-points): 6 s on 4 vCPUs (AMD EPYC).", "Together these used 4.9 vCPU-hours."]}}